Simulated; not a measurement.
{"formula": "GaPO4", "space_group": "R-3", "property": "band gap under pressure", "method": {"name": "r²SCAN, from cells of slightly less and more volume with the shape and atoms relaxed, at 0 K", "program": "dft", "known_error": "In our tests of r²SCAN on nine mostly stiff crystals without moments, the gap's dE/d ln V was on average 1.0 eV from the measured one and its dE/dP 7 meV per GPa, though a soft crystal's error per GPa can be many times that."}, "notes": ["The remaining notes are on the crystal's structure and ground state.", "The gap in r²SCAN is typically 20 to 30% too narrow, by our tests."], "caution": "Some of these results are doubtful; see the notes after them.", "values": {"gap_slope_with_pressure_meV_per_GPa": null, "gap_slope_with_log_volume_eV": null, "least_direct_gap_slope_with_log_volume_eV": null, "hydrostatic_bulk_modulus_GPa": 26.9}, "structure": {"cell": {"a": 13.738, "c": 15.501}, "sites": [["Ga", "18f", 0.0057, 0.2286, 0.405], ["P", "18f", 0.0044, 0.2286, 0.6032], ["O", "18f", 0.0049, 0.2779, 0.514], ["O", "18f", 0.0156, 0.6307, 0.9975], ["O", "18f", 0.0713, 0.9001, 0.3987], ["O", "18f", 0.0768, 0.5331, 0.296]], "relaxed_in": "r²SCAN", "starting_structure": "a calculated one from the Materials Cloud three-dimensional crystals database, as copied in the data set Massive Atomic Diversity"}, "ground_state": {"method": "r²SCAN", "program": "dft", "energy_above_hull_meV_per_atom": 41, "band_gap_eV": 5.6, "magnetic_order": "none"}, "notes_on_the_results": {"notes": ["With 2% less and more volume (steps of 0.02 in ln V), and the shape and atoms relaxed, the pressure changes by +0.53 and −0.55 GPa, which is a bulk modulus of 26.9 GPa. Each 1% of volume changes a by 0.49% and c by 0.02%.", "The r²SCAN gap changes by +57 meV when squeezed and by −67 meV when stretched. Those make no single slope. The squeezed side alone gives a dE/d ln V of −2.87 eV and the stretched side −3.34, and neither counts as a result.", "The least direct gap changes by +57 meV when squeezed and by −67 meV when stretched. Those make no single slope. The squeezed side alone gives a dE/d ln V of −2.87 eV and the stretched side −3.34, and neither counts as a result.", "Its elastic constants didn't settle whether the structure is mechanically stable, and these results are for it with its symmetry kept.", "The remaining notes are on the crystal's structure and ground state.", "The crystal lies 41 meV per atom above another structure of this formula, a measured one (COD 1518035) in space group P3_121."]}, "run_times": {"this_property": ["r²SCAN relaxation in a fixed cell, 5 runs (36 atoms, 54 k-points): from 17 s (2 steps) to 48 s (6 steps) on 16 vCPUs (AMD EPYC), summing to 2.9 min.", "r²SCAN single point with band energies, 3 runs (36 atoms, 3×3×3 k-mesh, bands at 30 k-points): 16 to 20 s each on 16 vCPUs (AMD EPYC), summing to 52 s.", "Together these used 60 vCPU-minutes."]}}